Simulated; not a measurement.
{"formula": "ScOF", "space_group": "P2_1/c", "property": "Seebeck coefficient against doping and temperature", "of": {"carriers": "electrons"}, "method": {"name": "Boltzmann equation at a constant relaxation time, on r²SCAN's bands with spin–orbit coupling", "program": "The DFT code and BoltzTraP2 26.3.1"}, "notes": ["BoltzTraP2 interpolated the bands from 344 k-points that symmetry leaves distinct, and misses further points near the edges by about 1 meV.", "Each mass is that of one parabolic band with as many electrons and the same conductivity or Seebeck coefficient.", "The values without an axis are for grains of all orientations side by side. In so low a symmetry the axes are the conductivity's principal ones, which are found anew at each doping and temperature.", "While one sign of carrier conducts, the coefficient depends on how the relaxation time changes with energy, and not on its length. The second set of values has scattering in proportion to the density of states, which in doped crystals missed measurements by more, nearly always falling short, and sometimes had the wrong sign.", "Doping only moves the Fermi level in the static crystal's bands, which is crude at 10²¹ per cm³. Phonon drag and polarons are left out, and whether the crystal can be so doped or so heated isn't calculated.", "The remaining notes are on the crystal's structure and ground state.", "The gap in r²SCAN is typically 20 to 30% too narrow, by our tests."], "caution": "Some of these results are doubtful; see the notes after them.", "structure": {"cell": {"a": 5.167, "b": 5.146, "c": 5.236, "beta": 99.79}, "sites": [["Sc", "4e", 0.1918, 0.0275, 0.2876], ["O", "4e", 0.0441, 0.7462, 0.5123], ["F", "4e", 0.4424, 0.1724, 0.6598]], "relaxed_in": "r²SCAN", "starting_structure": "a calculated one from the Materials Project"}, "values": {"net_doping_per_cm3": [1e+18, 1e+19, 1e+20, 1e+21], "seebeck_coefficient_microvolt_per_K": {"300 K": [-685, -487, -298, -154], "600 K": [-810, -612, -415, -228], "900 K": [-855, -657, -459, -263]}, "seebeck_coefficient_with_scattering_by_density_of_states_microvolt_per_K": {"300 K": [-576, -378, -188, -52], "600 K": [-708, -510, -314, -142], "900 K": [-783, -584, -387, -201]}, "seebeck_coefficient_by_axis_microvolt_per_K": {"best conducting": {"300 K": [-656, -459, -272, -180], "600 K": [-840, -642, -444, -252], "900 K": [-874, -675, -477, -279]}, "second": {"300 K": [-717, -519, -324, -101], "600 K": [-760, -562, -365, -221], "900 K": [-850, -652, -454, -257]}, "third": {"300 K": [-694, -497, -311, -169], "600 K": [-808, -610, -413, -181], "900 K": [-814, -616, -418, -225]}}, "conductivity_over_relaxation_time_1e18_per_ohm_m_s": {"300 K": [0.0082, 0.081, 0.79, 6.8], "600 K": [0.006, 0.06, 0.6, 5.6], "900 K": [0.0049, 0.049, 0.49, 4.7]}, "conductivity_over_relaxation_time_by_axis_1e18_per_ohm_m_s": {"best conducting": {"300 K": [0.011, 0.11, 1.0, 9.2], "600 K": [0.0088, 0.088, 0.88, 8.8], "900 K": [0.008, 0.08, 0.8, 7.9]}, "second": {"300 K": [0.008, 0.08, 0.8, 6.0], "600 K": [0.005, 0.05, 0.49, 4.1], "900 K": [0.0035, 0.035, 0.34, 3.3]}, "third": {"300 K": [0.0056, 0.056, 0.54, 5.0], "600 K": [0.0043, 0.043, 0.43, 4.0], "900 K": [0.0033, 0.033, 0.32, 2.9]}}, "fermi_level_above_the_conduction_band_bottom_eV": {"300 K": [-0.13, -0.07, -0.01, 0.07], "600 K": [-0.35, -0.23, -0.11, 0.02], "900 K": [-0.58, -0.4, -0.23, -0.04]}, "conductivity_mass_in_electron_masses": {"300 K": [3.5, 3.5, 3.6, 4.2], "600 K": [4.7, 4.7, 4.7, 5.0], "900 K": [5.7, 5.7, 5.8, 6.0]}, "seebeck_mass_in_electron_masses": {"300 K": [4.4, 4.4, 4.7, 6.3], "600 K": [5.8, 5.8, 5.9, 6.1], "900 K": [5.5, 5.5, 5.5, 5.4]}, "highest_power_factor_over_relaxation_time_1e10_W_per_m_K2_s": {"300 K": 16, "600 K": 29, "900 K": 32}, "doping_at_that_power_factor_per_cm3": {"300 K": 1e+21, "600 K": 1e+21, "900 K": 1e+21}, "seebeck_coefficient_at_that_power_factor_microvolt_per_K": {"300 K": -154, "600 K": -228, "900 K": -263}, "gap_of_these_bands_eV": 5.04}, "ground_state": {"method": "r²SCAN", "program": "dft", "energy_above_hull_meV_per_atom": 0, "magnetic_order": "none"}, "notes_on_the_results": {"notes": ["The bands have a gap of 5.04 eV, against a gap of 5.04 eV without spin–orbit coupling.", "Within 0.3 eV of their bottom, the conduction bands have minima at the zone-boundary point k = (0.5, 0, 0) (one valley) and at a point near k = (0.5, 0.22, 0) (2 valleys, 0.11 eV higher). Here k is in the reciprocal axes of the conventional cell. Valleys with a barrier of under 15 meV between them count as one.", "The highest power factor is sought among the dopings of 10¹⁷ to 10²¹ per cm³ that give the coefficient the carriers' own sign, and leave the Fermi level within 0.5 eV of the gap. At 300, 600 and 900 K it is still rising at one of those limits.", "The remaining notes are on the crystal's structure and ground state.", "Learned potentials relaxed some other structures of this formula and put them higher, and DFT didn't calculate them, so one may still be lower."], "on_the_method": {"known_error": "In our only tests with gaps over 1 eV in r²SCAN, on three oxides and TiCoSb, whose gaps reach 2.2 eV, it fell short of all 14 measured coefficients, typically by a third."}}, "run_times": {"this_property": ["r²SCAN+SOC single point with band energies, 2 runs (12 atoms, 72 k-points): 20 s (bands at 87 k-points) and 32 s (bands at 297 k-points) on 16 vCPUs (AMD EPYC).", "BoltzTraP2, band interpolation and Boltzmann transport (12 atoms, 14 bands, 344 irreducible k-points): 5 s on 4 vCPUs (AMD EPYC).", "BoltzTraP2, band interpolation and search for valleys (12 atoms, 14 bands, 344 irreducible k-points): 2 s on 4 vCPUs (AMD EPYC).", "Together these used 14 vCPU-minutes."]}}